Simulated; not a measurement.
{"formula": "Sc2Mg3Ga3", "space_group": "Pm", "property": "electric field gradients and quadrupole couplings", "method": {"name": "r²SCAN", "program": "dft", "known_error": "In our tests on 74 crystals, 83 quadrupole couplings of various elements lay typically 10% from the measured ones, and within 25% four times in five, though small ones can be far off."}, "notes": ["The gradients are for atoms at rest. Vzz is the tensor's principal value of largest size. A coupling is the size of eQVzz/h, for the isotope's tabulated quadrupole moment Q (Stone, IAEA, INDC(NDS)-0833, 2021). A site's number counts its element's sites in the structure's order."], "caution": "Some of these results are doubtful; see the notes after them.", "values": {"sites": {"Sc1": {"Vzz_1e21_V_per_m2": -1.14, "asymmetry": 0.39, "isotope": "45Sc", "quadrupole_coupling_size_MHz": 6.08, "highest_NQR_line_MHz": 1.28}, "Sc2": {"Vzz_1e21_V_per_m2": -1.32, "asymmetry": 0.03, "isotope": "45Sc", "quadrupole_coupling_size_MHz": 7.01, "highest_NQR_line_MHz": 1.5}, "Mg1": {"Vzz_1e21_V_per_m2": 0.92, "asymmetry": 0.25, "isotope": "25Mg", "quadrupole_coupling_size_MHz": 4.45, "highest_NQR_line_MHz": 1.32}, "Mg2": {"Vzz_1e21_V_per_m2": 0.78, "asymmetry": 0.57, "isotope": "25Mg", "quadrupole_coupling_size_MHz": 3.73, "highest_NQR_line_MHz": 1.06}, "Mg3": {"Vzz_1e21_V_per_m2": 0.96, "asymmetry": 0.53, "isotope": "25Mg", "quadrupole_coupling_size_MHz": 4.61, "highest_NQR_line_MHz": 1.32}, "Ga1": {"Vzz_1e21_V_per_m2": -4.09, "asymmetry": 0.97, "Vzz_axis": "at 58° to its shortest bond (to Mg)", "isotope": "69Ga", "quadrupole_coupling_size_MHz": 16.9, "highest_NQR_line_MHz": 9.69}, "Ga2": {"Vzz_1e21_V_per_m2": 3.23, "asymmetry": 0.07, "Vzz_axis": "towards a neighbouring Mg", "isotope": "69Ga", "quadrupole_coupling_size_MHz": 13.4, "highest_NQR_line_MHz": 6.69}, "Ga3": {"Vzz_1e21_V_per_m2": 6.24, "asymmetry": 0.1, "Vzz_axis": "at 65° to its shortest bond (to Mg)", "isotope": "69Ga", "quadrupole_coupling_size_MHz": 25.8, "highest_NQR_line_MHz": 12.9}}}, "structure": {"cell": {"a": 5.877, "b": 4.723, "c": 6.039, "beta": 115.09}, "sites": [["Sc", "1a", 0, 0, 0], ["Sc", "1b", 0.3159, 0.5, 0.7307], ["Mg", "1a", 0.4945, 0, 0.5098], ["Mg", "1a", 0.9822, 0, 0.4998], ["Mg", "1b", 0.7983, 0.5, 0.1982], ["Ga", "1a", 0.5116, 0, 0.0191], ["Ga", "1b", 0.3073, 0.5, 0.2344], ["Ga", "1b", 0.8052, 0.5, 0.6863]], "relaxed_in": "r²SCAN", "starting_structure": "a calculated one from the Open Quantum Materials Database"}, "ground_state": {"method": "r²SCAN", "program": "dft", "energy_above_hull_meV_per_atom": 70, "magnetic_order": "none"}, "notes_on_the_results": {"notes": ["By Löwdin's projections, Ga1's p orbital along the axis of Vzz holds 1.10 electrons, and the two across it 0.96 each on average; Ga2's p orbital along the axis of Vzz holds 0.89 electrons, and the two across it 0.94 each on average; Ga3's p orbital along the axis of Vzz holds 0.85 electrons, and the two across it 1.12 each on average. These counts move charge from anions to cations, so they compare only between sites with like neighbours, and to about 0.03 electron. In our tests such counts followed large changes of a gradient, but not always those of about 10%.", "At Sc1, Sc2, Mg1, Mg2 and Mg3, a coarser mesh of k-points may change the gradient by up to a quarter, or by 0.04 × 10²¹ V/m² where it is small.", "Where the asymmetry is near 1, Vzz's sign and axis say little."]}, "run_times": {"this_property": ["r²SCAN single point with electric field gradients, 2 runs (8 atoms): 25 s (1,280 k-points) and 34 s (2,592 k-points) on 16 vCPUs (AMD EPYC).", "r²SCAN single point (8 atoms, 576 k-points): 20 s on 16 vCPUs (AMD EPYC).", "Together these used 21 vCPU-minutes."]}}